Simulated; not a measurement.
{"formula": "Sr6Ru3O14", "space_group": "P3", "property": "lattice thermal conductivity", "of": {"temperature_K": 300}, "method": {"name": "the phonons' Boltzmann equation by relaxation times, with three-phonon and isotope scattering but none by electrons or spins, and wave-like tunnelling between branches, on forces from r²SCAN", "program": "The DFT code and phono3py 4.13, with our own scripts for the force constants", "known_error": "In our tests near 300 K, some in PBEsol, crystals that were too anharmonic for this method or had imaginary modes came out at 0.3 to 4 times the measured value."}, "notes": ["The crystal is taken as perfectly ordered, and any mixing of its elements on one kind of site, as in a solid solution, would usually lower the conductivity, and greatly if their masses differ widely.", "An element's sites are numbered in the order in which the structure lists them.", "The supercells' electrons are smeared by 0.2 eV, which weakens any anomaly that comes from the Fermi surface.", "Wavevectors q are in the reciprocal axes of the conventional cell.", "The remaining notes are on the crystal's structure and ground state.", "r²SCAN can choose the wrong magnetic order, or give one to a crystal that really has none."], "caution": "Some of these results are doubtful; see the notes after them.", "values": {"conductivity_W_per_m_K": null}, "structure": {"cell": {"a": 8.83, "c": 5.289}, "sites": [["Sr", "3d", 0.0058, 0.4467, 0], ["Sr", "3d", 0.2982, 0.2111, 0.4626], ["Ru", "1a", 0, 0, 0.0145], ["Ru", "1b", "1/3", "2/3", 0.5598], ["Ru", "1c", "2/3", "1/3", 0.6524], ["O", "1a", 0, 0, 0.6785], ["O", "1b", "1/3", "2/3", 0.224], ["O", "3d", 0.0636, 0.2077, 0.1753], ["O", "3d", 0.2004, 0.743, 0.7002], ["O", "3d", 0.4549, 0.2598, 0.8645], ["O", "3d", 0.5258, 0.1204, 0.4465]], "relaxed_in": "r²SCAN", "starting_structure": "a calculated one from the Alexandria database"}, "ground_state": {"method": "r²SCAN", "program": "dft", "energy_above_hull_meV_per_atom": 99, "magnetic_order": "ferrimagnetic", "kind_of_order_is_decided_in_this_method": false}, "notes_on_the_results": {"notes": ["The conductivity isn't settled, since the fitted force constants give imaginary phonons, among them one of 39i cm⁻¹ at q = (2/3, −1/3, 1/3) (in the Brillouin zone of P3), moving the atoms mostly perpendicular to c, with 59% of its kinetic energy on Ru (56% on Ru1), 26% on Sr (17% on Sr2) and 15% on O. That may be the fit's error or a real instability.", "With the imaginary modes simply left out, phono3py gives 1.2 W/(m K) at 300 K, as a mean over directions, with principal values from 0.94 to 1.3. That is by relaxation times and tunnelling, and without four-phonon scattering. It may be far off, and counts as no value. In our test in DFT, five real crystals with modes of up to 110i cm⁻¹ came out at 0.3 to 1.9 times their measured conductivities.", "The forces are those of the ferrimagnetic state that was calculated, at 0 K. Its spins then have less symmetry than the crystal, so the fit averages the force constants over their domains, and misses the harmonic forces by 4.1%. Heat that the spins carry is left out, and so is their scattering of phonons. That scattering would lower the lattice's part, above all where the spins are disordered. In r²SCAN the crystal has no gap, or one of under 0.1 eV. Heat that electrons carry, which is most of a good metal's, is left out, and so is their scattering of phonons. In our test, InAs, InSb and black phosphorus, whose calculated gaps are under 0.1 eV, came within 13% of their measured conductivities. Cu, TiC and θ-TaN came within 15% of the lattice's part in published calculations that have that scattering, but W was 4 times as high. Al was about 2 to 3.5 times as high as published even without it. TiN, HfN, TaC and NbC, which were checked for their high values, were 4 to 9 times as high as published lattice parts.", "A separate calculation of its harmonic spectrum, by frozen waves, found no imaginary mode at its own wavevectors.", "The remaining notes are on the crystal's structure and ground state.", "The magnetic order is undecided, since the lowest states are too close to rank with confidence.", "A distortion to a lower symmetry strains the crystal by up to 0.4% and shifts atoms by up to 0.08 Å, which is averaged out in the structure that is given.", "Without a U, the gap in r²SCAN of a compound with moments on an open d shell can be several times too narrow.", "The ground state leaves out spin–orbit coupling, which is strong on Ru, and can change or remove the moments, and with them the order and any gap."]}, "run_times": {"this_property": ["Drawing of randomly displaced supercells: 6 s on 4 vCPUs (AMD EPYC).", "r²SCAN single point, 40 runs (spin-polarised): from 4.8 min (138 atoms, 9 k-points) to 20 min (230 atoms, 2×2×2 k-mesh) on 16 vCPUs, summing to 7.9 h.", "r²SCAN single point, 12 runs (spin-polarised): from 8.5 min (138 atoms, 32 k-points) to 25 min (230 atoms, 24 k-points) on 32 vCPUs (AMD EPYC), summing to 2.8 h.", "phono3py, harmonic phonons, after a fit of force constants to given forces (23 atoms, 225 q-points): 4.1 min on 16 vCPUs (Intel Xeon).", "phono3py, phonon Boltzmann transport by relaxation times with three-phonon scattering, after a fit of force constants to given forces (23 atoms, 225 q-points): 5.2 min on 16 vCPUs (Intel Xeon).", "Together these used 218 vCPU-hours."]}}